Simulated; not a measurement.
{"formula": "Ca8As5I", "space_group": "I-4", "property": "band gap under pressure", "method": {"name": "r²SCAN+rVV10, from cells of slightly less and more volume with the shape and atoms relaxed, at 0 K", "program": "dft", "known_error": "In our tests of r²SCAN on nine mostly stiff crystals without moments, the gap's dE/d ln V was on average 1.0 eV from the measured one and its dE/dP 7 meV per GPa, though a soft crystal's error per GPa can be many times that."}, "notes": ["The slopes leave out spin–orbit coupling, which can change them.", "The remaining notes are on the crystal's structure and ground state.", "The gap in r²SCAN+rVV10 is typically 20 to 30% too narrow, by our tests."], "values": {"gap_slope_with_pressure_meV_per_GPa": -25.2, "gap_slope_with_log_volume_eV": 1.15, "least_direct_gap_slope_with_log_volume_eV": 1.61, "hydrostatic_bulk_modulus_GPa": 45.5}, "structure": {"cell": {"a": 9.034, "c": 8.933}, "sites": [["Ca", "8g", 0.0697, 0.3086, 0.9298], ["Ca", "8g", 0.0771, 0.1615, 0.3079], ["As", "2a", 0, 0, 0], ["As", "8g", 0.1342, 0.2479, 0.6191], ["I", "2c", 0, 0.5, 0.25]], "relaxed_in": "r²SCAN+rVV10", "starting_structure": "a calculated one from the Alexandria database"}, "ground_state": {"method": "r²SCAN+rVV10", "program": "dft", "energy_above_hull_meV_per_atom": 2, "band_gap_eV": 1.86, "band_gap_with_spin_orbit_eV": 1.77, "magnetic_order": "none"}, "notes_on_the_results": {"notes": ["With 2% less and more volume (steps of 0.02 in ln V), and the shape and atoms relaxed, the pressure changes by +0.95 and −0.87 GPa, which is a bulk modulus of 45.5 GPa. Each 1% of volume changes a by 0.34% and c by 0.31%.", "The r²SCAN+rVV10 gap changes by −23 meV when squeezed and by +23 meV when stretched, so dE/d ln V is 1.15 eV and dE/dP is −25.2 meV per GPa.", "The least direct gap changes by −32 meV when squeezed and by +32 meV when stretched, so its dE/d ln V is 1.61 eV and its dE/dP is −35.3 meV per GPa."]}, "run_times": {"this_property": ["r²SCAN+rVV10 relaxation in a fixed cell, 5 runs (14 atoms, 96 k-points): from 7 s (2 steps) to 51 s (3 steps) on 16 vCPUs, summing to 87 s.", "r²SCAN+rVV10 single point with band energies, 3 runs (14 atoms, 3×3×3 k-mesh, bands at 15 k-points): 9 to 10 s each on 4 vCPUs (AMD EPYC), summing to 28 s.", "Together these used 25 vCPU-minutes."]}}